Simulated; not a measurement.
{"formula": "Na2BaNp2O7", "space_group": "I4/mmm", "property": "magnetic ground state among collinear orders", "method": {"name": "r²SCAN", "program": "dft", "known_error": "On compounds of Ce, Yb and the actinides in our tests, it told rightly whether a magnet has a net moment or is an antiferromagnet in 29 of 41, and gave moments to 30 of 43 that have no magnetic order."}, "notes": ["The moments are spins alone, and a site's is that within a sphere whose radius is about 0.4 of its atom's shortest bond.", "A label such as O2 counts that element's sites, in the structure's order.", "The values with spin–orbit coupling rest on a further run, with no atom moved and the spins started along c. All the others leave it out. A small change in an actinide's spin doesn't show that the coupling matters little.", "A partly filled 5f shell has several states in r²SCAN, and a calculation can end in one that is up to 0.1 eV per atom above the lowest, with another gap and another ranking of the magnetic orders.", "The moments on neptunium are the spins alone, without the orbital moment, which opposes the spin and is usually as large or larger. The real moments on neptunium, and their order, may be quite different, or they may vanish.", "r²SCAN puts the filled 5f levels of neptunium too high and the empty ones too low, so the real gap may be much wider than r²SCAN's, as it was by 1.5 to 2 eV in our tests of three dioxides.", "With spin–orbit coupling a gap in r²SCAN is usually too narrow, so it needn't be nearer the real one than the gap without."], "caution": "Some of these results are doubtful; see the notes after them.", "values": {"magnetic_order": "antiferromagnetic", "kind_of_order_is_decided_in_this_method": true, "net_moment_μB_per_formula_unit": 0.0, "site_moments_μB": {"Np": [1.73, -1.73], "O2": [0.08, -0.08], "O3": [0.05, -0.05, 0.02, -0.02]}, "with_spin_orbit": {"sizes_of_spin_moments_μB": {"Np": 1.61}}, "without_it_on_the_same_k_points": {"sizes_of_spin_moments_μB": {"Np": 1.73}}, "list_of_orders_from_another_structure_or_filling": [{"order": "spins opposed in all of the Np–Np pairs at 4.30 Å, half at 4.37 Å and half at 6.28 Å", "energy_meV_per_magnetic_atom": -108}, {"order": "spins opposed in none of the Np–Np pairs at 4.30 Å, half at 4.37 Å and half at 6.28 Å", "energy_meV_per_magnetic_atom": -98}, {"order": "spins opposed in all of the Np–Np pairs at 4.30 Å, all at 4.37 Å and half at 6.28 Å", "energy_meV_per_magnetic_atom": -18.1}, {"order": "spins opposed in all of the Np–Np pairs at 4.30 Å, none at 4.37 Å and none at 6.28 Å", "energy_meV_per_magnetic_atom": -16.7}, {"order": "the ground state's order (spins opposed in all of the Np–Np pairs at 4.30 Å, none at 4.37 Å and all at 6.28 Å)", "energy_meV_per_magnetic_atom": -16.2}, {"order": "parallel spins", "energy_meV_per_magnetic_atom": 0}]}, "structure": {"cell": {"a": 4.376, "c": 19.525}, "sites": [["Na", "4d", 0, 0.5, 0.25], ["Ba", "2a", 0, 0, 0], ["Np", "4e", 0, 0, 0.39], ["O", "2b", 0, 0, 0.5], ["O", "4e", 0, 0, 0.2885], ["O", "8g", 0, 0.5, 0.1006]], "relaxed_in": "r²SCAN", "starting_structure": "a calculated one from the Alexandria database"}, "ground_state": {"method": "r²SCAN", "program": "dft", "energy_above_hull_meV_per_atom": 47}, "notes_on_the_results": {"notes": ["By their coarse meshes of k-points, the list's energies can be several meV off.", "Spins are opposed in all of the Np–Np pairs at 4.30 Å and in none at 4.38 Å. The spins form alternating (001) layers, 4.3 to 5.5 Å apart. The pairs that O bridges at over 140° are Np–O–Np at 4.30 Å (180°), all opposed; and Np–O–Np at 4.38 Å (170°), all parallel.", "This is the lowest state found from nine collinear starts. The list's distances and energies, per Np, are from rougher runs with fewer k-points, on the structure to which parallel spins first relaxed. With the two compared states relaxed and with the full k-points, this state lies 8.6 meV per Np below parallel spins. The order that is lowest in the list ends 2.0 meV per Np above this one. The list leaves out further states, from +0.1 up. In the list, the states at −16.7, −16.2 and 0 are metals.", "Parallel spins gain 111 meV per Np by a distortion that changes the crystal's symmetry, to which an opposed order led, and the comparison allows for that. Much of that gain may come from another filling of the f orbitals, and not from the atoms' moves.", "A distortion to a lower symmetry strains the crystal by up to 0.7% and shifts atoms by up to 0.03 Å, which is averaged out in the structure that is given. Before that averaging, Np has 6 O at 1.98 to 2.21 Å.", "The list is from before parallel spins gained 111 meV per Np, so its differences hold much of that gain, and aren't couplings of the spins."]}}